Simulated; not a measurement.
{"material": "Os(0001) on TiN(001) (rock salt structure)", "family": "metal films on conducting carbides and nitrides", "design": {"metal": "Os(0001)", "substrate": "TiN(001)"}, "interface": "Os(0001) on TiN(001) (rock salt structure)", "metal_structure": "hcp", "model": "A clean film on a clean face, at 0 K. It is strained to a common cell with at least six of its atoms to a layer, and never to a smaller one or a multiple of that, even where the two lattices match, so it usually meets the face at many different sites. The work of adhesion is the work to part them, or twice the metal's surface energy if that is less. The contact angle follows from it by the Young–Dupré equation.", "method": "r²SCAN+rVV10 with PAW at 450 eV, in the DFT code. The learned potential PET-MAD searched for the face's reconstruction and the film's placing, and DFT relaxed the lowest that it found, with the ceramic's lower half held and the film's outer layers rigid. There is no dipole correction. Each material's crystal and surface energy, and an insulator's band edges, were calculated once beforehand, and aren't among this design's timed runs.", "check_against_measurements": {"summary": "The work of adhesion was compared with published wetting, mostly read at second hand (Samsonov 1980, Xiao 1996, Nicholas 1998, Frage 2002, and others). Nearly all is of liquid drops, whose works were divided by 0.78, the median ratio of the liquids' measured tensions to the calculated surface energies. Only six pairs on these crystals were scored, too few for a verdict. Changes between Ag, Cu, Co and Ni on TiN were 0.89 J/m² off, against 1.68 for predicting none. The one change of substrate was 2.7 J/m² off, against a single doubtful angle for Co on ZrN, so the least change is supported only for a change of metal. On TiN and TiC, Ag, Cu, Co and Sn came out 0.5 to 1.2 J/m² too high. Pairs that reacted in the laboratory or were disputed were left out, though some are allowed here, such as Co on TiC. The angle was not scored, and the height is unchecked. Those six are all on the rock salt structure. Two that were found later, Cu on Mo₂C and Ag on Ti₂SnC, were missed by 0.1 and 0.2 J/m². The second was calculated to wet fully, so its value is just twice silver's surface energy. The other structures are unchecked, as are films of Sb, Bi and compounds.", "properties": {"work of adhesion": {"bar": "missed, with an error in a change of 1.30 J/m² where at most 0.45 was allowed, on 4 independent changes where 8 were needed", "least_change_taken_as_resolved": "1.5 J/m²"}}}, "known_limit": "The work to part is the strained film's, while the metal's surface energy is the unstrained one. The contact angle, the cap on the work of adhesion and any interface energy therefore mix the two, and may be biased where the strain changes the film's area by over 5%, as it does in this cell. The size of that bias wasn't calculated.", "work_of_adhesion_J_per_m2": 2.74, "work_to_part_J_per_m2": 2.74, "work_to_part_before_sides_relax_J_per_m2": 4.95, "work_to_part_by_PET_MAD_J_per_m2": 1.66, "given_back_as_sides_relax_J_per_m2": {"film": 0.75, "ceramic": 1.46}, "contact_angle_degrees": 104, "metal_surface_energy_J_per_m2": 3.64, "ceramic_surface_energy_mean_of_both_faces_J_per_m2": 1.86, "first_layer_above_highest_ceramic_atom_angstrom": 2.28, "first_layer_to_nearest_ceramic_atom": {"Os–Ti": {"least_angstrom": 2.64, "mean_angstrom": 2.73, "film_atoms": 15, "film_atoms_near_the_least": 15, "near_means_within_angstrom": 0.35}, "Os–N": {"least_angstrom": 2.05, "mean_angstrom": 2.94, "film_atoms": 15, "film_atoms_near_the_least": 3, "near_means_within_angstrom": 0.35}}, "in_the_top_angstrom_of_a_cell_of_the_bare_face": "1 N and 1 Ti", "area_angstrom2": 89.3, "film_principal_strains": [-0.0213, -0.0582], "angle_as_laid_between_film_shortest_in_plane_bond_and_face_shortest_repeat_degrees": 4.4, "k_mesh": [3, 3, 1], "structure_relaxed_by_PET_MAD": {"cell_angstrom": [[2.988, 8.963, 0.0], [-8.963, 2.988, 0.0], [0.0, 0.0, 26.718]], "elements": ["Ti", "Ti", "Ti", "Ti", "Ti", "Ti", "Ti", "Ti", "Ti", "Ti", "N", "N", "N", "N", "N", "N", "N", "N", "N", "N", "Ti", "Ti", "Ti", "Ti", "Ti", "Ti", "Ti", "Ti", "Ti", "Ti", "N", "N", "N", "N", "N", "N", "N", "N", "N", "N", "Ti", "Ti", "Ti", "Ti", "Ti", "Ti", "Ti", "Ti", "Ti", "Ti", "N", "N", "N", "N", "N", "N", "N", "N", "N", "N", "Ti", "Ti", "Ti", "Ti", "Ti", "Ti", "Ti", "Ti", "Ti", "Ti", "N", "N", "N", "N", "N", "N", "N", "N", "N", "N", "Os", "Os", "Os", "Os", "Os", "Os", "Os", "Os", "Os", "Os", "Os", "Os", "Os", "Os", "Os", "Os", "Os", "Os", "Os", "Os", "Os", "Os", "Os", "Os", "Os", "Os", "Os", "Os", "Os", "Os", "Os", "Os", "Os", "Os", "Os", "Os", "Os", "Os", "Os", "Os", "Os", "Os", "Os", "Os", "Os", "Os", "Os", "Os", "Os", "Os", "Os", "Os", "Os", "Os", "Os", "Os", "Os", "Os", "Os", "Os"], "positions_angstrom": [[-4.482, 4.481, 5.66], [-4.482, 7.469, 5.66], [-4.482, 10.456, 5.66], [-1.494, 4.481, 5.66], [-1.494, 7.469, 5.66], [-1.494, 10.456, 5.66], [-7.469, 4.481, 5.66], [1.494, 4.481, 5.66], [1.494, 7.469, 5.66], [-1.494, 1.493, 5.66], [-5.976, 5.975, 5.5], [-5.976, 8.963, 5.5], [2.987, 8.963, 5.5], [-2.988, 5.975, 5.5], [-2.988, 8.963, 5.5], [-5.976, 2.987, 5.5], [-0.0, 2.987, 5.5], [-0.0, 5.975, 5.5], [-0.0, 8.963, 5.5], [-2.988, 2.987, 5.5], [-5.975, 2.988, 7.657], [-5.975, 5.975, 7.657], [-5.975, 8.963, 7.657], [-2.988, 2.988, 7.657], [-2.988, 5.975, 7.657], [-2.988, 8.963, 7.657], [0.0, 0.0, 7.657], [-0.0, 2.988, 7.657], [-0.0, 5.975, 7.657], [-0.0, 8.963, 7.657], [-4.482, 4.481, 7.657], [-4.482, 7.469, 7.657], [-4.482, 10.457, 7.657], [-1.494, 4.481, 7.657], [-1.494, 7.469, 7.657], [-4.482, 1.494, 7.657], [-7.469, 4.481, 7.657], [1.494, 4.481, 7.657], [1.494, 7.469, 7.657], [-1.494, 1.494, 7.657], [-4.474, 4.486, 9.773], [-4.488, 7.455, 9.756], [-4.482, 10.46, 9.791], [-1.495, 4.483, 9.769], [-1.492, 7.459, 9.764], [-4.478, 1.493, 9.787], [-7.462, 4.497, 9.758], [1.485, 4.479, 9.772], [1.49, 7.472, 9.79], [-1.496, 1.505, 9.764], [-5.974, 5.976, 9.813], [-5.979, 8.967, 9.816], [0.002, 0.002, 9.812], [-2.988, 5.971, 9.815], [-2.986, 8.962, 9.809], [-5.967, 2.985, 9.819], [0.004, 2.993, 9.815], [0.001, 5.978, 9.829], [0.002, 8.963, 9.834], [-2.986, 2.986, 9.828], [-5.943, 3.037, 11.977], [-5.978, 5.979, 12.072], [-6.0, 8.916, 11.966], [-2.88, 2.998, 12.033], [-3.066, 5.972, 12.067], [-3.004, 8.888, 11.941], [3.002, 9.043, 11.948], [0.074, 3.002, 12.059], [-0.104, 5.971, 12.04], [-0.002, 8.961, 12.048], [-4.47, 4.477, 11.821], [-4.499, 7.458, 11.815], [-4.478, 10.462, 11.851], [-1.494, 4.484, 11.825], [-1.508, 7.454, 11.825], [-1.494, 10.448, 11.872], [-7.452, 4.495, 11.813], [1.484, 4.49, 11.827], [1.497, 7.477, 11.868], [-1.479, 1.51, 11.821], [-2.283, 1.06, 14.686], [-3.506, 3.463, 14.697], [-6.088, 3.599, 14.693], [-8.693, 3.76, 14.691], [-2.13, 5.658, 14.68], [-4.707, 5.889, 14.678], [-7.271, 6.009, 14.684], [-0.884, 3.26, 14.684], [-0.701, 7.851, 14.691], [-3.267, 8.157, 14.682], [-5.897, 8.323, 14.699], [0.477, 5.471, 14.71], [-1.764, 10.251, 13.88], [-4.48, 10.418, 13.887], [-7.188, 10.609, 13.876], [-0.956, 1.757, 16.843], [-2.153, 4.143, 16.864], [-4.742, 4.354, 16.85], [-7.332, 4.541, 16.846], [-0.749, 6.327, 16.847], [-3.339, 6.54, 16.843], [-5.933, 6.736, 16.851], [-8.52, 6.926, 16.863], [0.651, 8.516, 16.813], [-1.95, 8.745, 16.845], [-4.532, 8.953, 16.841], [-7.118, 9.144, 16.858], [-3.568, 1.943, 16.817], [-6.14, 2.137, 16.837], [-5.737, 11.295, 16.842], [-2.293, 1.084, 19.062], [-3.488, 3.474, 19.062], [-6.078, 3.673, 19.062], [-8.667, 3.872, 19.062], [-2.094, 5.664, 19.062], [-4.683, 5.864, 19.062], [-7.273, 6.063, 19.062], [-0.899, 3.274, 19.062], [-0.7, 7.855, 19.062], [-3.289, 8.055, 19.062], [-5.878, 8.254, 19.062], [0.495, 5.465, 19.062], [-1.895, 10.246, 19.062], [-4.484, 10.445, 19.062], [-7.074, 10.644, 19.062], [-0.965, 1.747, 21.218], [-2.16, 4.138, 21.218], [-4.75, 4.337, 21.218], [-7.339, 4.536, 21.218], [-0.766, 6.328, 21.218], [-3.356, 6.528, 21.218], [-5.945, 6.727, 21.218], [-8.534, 6.926, 21.218], [0.628, 8.519, 21.218], [-1.961, 8.719, 21.218], [-4.55, 8.918, 21.218], [-7.14, 9.117, 21.218], [-3.555, 1.947, 21.218], [-6.144, 2.146, 21.218], [-5.746, 11.308, 21.218]]}, "structure_relaxed_by_DFT": {"cell_angstrom": [[2.988, 8.963, 0.0], [-8.963, 2.988, 0.0], [0.0, 0.0, 26.718]], "elements": ["Ti", "Ti", "Ti", "Ti", "Ti", "Ti", "Ti", "Ti", "Ti", "Ti", "N", "N", "N", "N", "N", "N", "N", "N", "N", "N", "Ti", "Ti", "Ti", "Ti", "Ti", "Ti", "Ti", "Ti", "Ti", "Ti", "N", "N", "N", "N", "N", "N", "N", "N", "N", "N", "Ti", "Ti", "Ti", "Ti", "Ti", "Ti", "Ti", "Ti", "Ti", "Ti", "N", "N", "N", "N", "N", "N", "N", "N", "N", "N", "Ti", "Ti", "Ti", "Ti", "Ti", "Ti", "Ti", "Ti", "Ti", "Ti", "N", "N", "N", "N", "N", "N", "N", "N", "N", "N", "Os", "Os", "Os", "Os", "Os", "Os", "Os", "Os", "Os", "Os", "Os", "Os", "Os", "Os", "Os", "Os", "Os", "Os", "Os", "Os", "Os", "Os", "Os", "Os", "Os", "Os", "Os", "Os", "Os", "Os", "Os", "Os", "Os", "Os", "Os", "Os", "Os", "Os", "Os", "Os", "Os", "Os", "Os", "Os", "Os", "Os", "Os", "Os", "Os", "Os", "Os", "Os", "Os", "Os", "Os", "Os", "Os", "Os", "Os", "Os"], "positions_angstrom": [[-4.482, 4.481, 5.66], [-4.482, 7.469, 5.66], [-4.482, 10.456, 5.66], [-1.494, 4.481, 5.66], [-1.494, 7.469, 5.66], [-1.494, 10.456, 5.66], [-7.469, 4.481, 5.66], [1.494, 4.481, 5.66], [1.494, 7.469, 5.66], [-1.494, 1.493, 5.66], [-5.976, 5.975, 5.5], [-5.976, 8.963, 5.5], [2.987, 8.963, 5.5], [-2.988, 5.975, 5.5], [-2.988, 8.963, 5.5], [-5.976, 2.987, 5.5], [-0.0, 2.987, 5.5], [-0.0, 5.975, 5.5], [-0.0, 8.963, 5.5], [-2.988, 2.987, 5.5], [-5.975, 2.988, 7.657], [-5.975, 5.975, 7.657], [-5.975, 8.963, 7.657], [-2.988, 2.988, 7.657], [-2.988, 5.975, 7.657], [-2.988, 8.963, 7.657], [0.0, 0.0, 7.657], [0.0, 2.988, 7.657], [0.0, 5.975, 7.657], [0.0, 8.963, 7.657], [-4.482, 4.481, 7.657], [-4.482, 7.469, 7.657], [-4.482, 10.457, 7.657], [-1.494, 4.481, 7.657], [-1.494, 7.469, 7.657], [-4.482, 1.494, 7.657], [-7.469, 4.481, 7.657], [1.494, 4.481, 7.657], [1.494, 7.469, 7.657], [-1.494, 1.494, 7.657], [-4.467, 4.486, 9.802], [-4.499, 7.456, 9.774], [-4.48, 10.46, 9.826], [-1.495, 4.48, 9.794], [-1.5, 7.459, 9.775], [-4.472, 1.492, 9.811], [-7.455, 4.494, 9.783], [1.476, 4.476, 9.795], [1.488, 7.475, 9.817], [-1.487, 1.502, 9.782], [-5.976, 5.977, 9.78], [-5.985, 8.962, 9.808], [0.005, 0.003, 9.805], [-2.99, 5.974, 9.794], [-2.991, 8.961, 9.804], [-5.966, 2.988, 9.808], [0.001, 2.991, 9.789], [-0.004, 5.976, 9.815], [-0.0, 8.963, 9.832], [-2.985, 2.987, 9.814], [-5.925, 3.035, 12.017], [-5.982, 5.982, 12.204], [-6.015, 8.91, 11.994], [-2.863, 2.992, 12.115], [-3.072, 5.993, 12.146], [-3.006, 8.896, 11.972], [3.005, 9.03, 11.99], [0.078, 2.986, 12.179], [-0.109, 5.976, 12.083], [-0.013, 8.962, 12.067], [-4.473, 4.482, 11.775], [-4.52, 7.463, 11.77], [-4.479, 10.461, 11.896], [-1.49, 4.485, 11.783], [-1.518, 7.46, 11.794], [-1.5, 10.458, 11.908], [-7.435, 4.493, 11.759], [1.48, 4.486, 11.781], [1.5, 7.474, 11.903], [-1.466, 1.499, 11.785], [-2.272, 1.066, 14.614], [-3.498, 3.468, 14.635], [-6.082, 3.629, 14.61], [-8.686, 3.792, 14.608], [-2.133, 5.66, 14.614], [-4.703, 5.876, 14.633], [-7.28, 6.009, 14.636], [-0.899, 3.25, 14.628], [-0.708, 7.824, 14.635], [-3.271, 8.104, 14.608], [-5.901, 8.273, 14.617], [0.463, 5.437, 14.637], [-1.771, 10.215, 13.936], [-4.482, 10.402, 13.941], [-7.183, 10.613, 13.93], [-0.955, 1.734, 16.776], [-2.158, 4.135, 16.816], [-4.751, 4.325, 16.801], [-7.334, 4.511, 16.794], [-0.741, 6.319, 16.778], [-3.34, 6.525, 16.795], [-5.932, 6.73, 16.796], [-8.522, 6.924, 16.814], [0.639, 8.517, 16.752], [-1.958, 8.737, 16.766], [-4.535, 8.949, 16.756], [-7.108, 9.124, 16.79], [-3.56, 1.934, 16.754], [-6.146, 2.143, 16.791], [-5.742, 11.297, 16.791], [-2.297, 1.074, 18.966], [-3.492, 3.464, 18.966], [-6.081, 3.663, 18.966], [-8.671, 3.862, 18.966], [-2.098, 5.655, 18.966], [-4.687, 5.854, 18.966], [-7.276, 6.053, 18.966], [-0.903, 3.265, 18.966], [-0.704, 7.846, 18.966], [-3.293, 8.045, 18.966], [-5.882, 8.244, 18.966], [0.491, 5.456, 18.966], [-1.899, 10.236, 18.966], [-4.488, 10.435, 18.966], [-7.077, 10.634, 18.966], [-0.969, 1.738, 21.122], [-2.164, 4.128, 21.122], [-4.754, 4.327, 21.122], [-7.343, 4.526, 21.122], [-0.77, 6.319, 21.122], [-3.359, 6.518, 21.122], [-5.949, 6.717, 21.122], [-8.538, 6.916, 21.122], [0.624, 8.51, 21.122], [-1.965, 8.709, 21.122], [-4.554, 8.908, 21.122], [-7.144, 9.107, 21.122], [-3.558, 1.937, 21.122], [-6.148, 2.136, 21.122], [-5.749, 11.298, 21.122]]}, "notes_on_the_results": {"warnings": ["The ceramic's top, from which the height is taken, is at its highest Ti, and 0.28 Å above the bare face's. Of the atoms in its outer 1 Å, 10 of 10 Ti have risen by 0.20 to 0.44 Å and 7 of 10 N have sunk by 0.13 to 0.17 Å. The rest have kept their heights within 0.1 Å."]}, "run_times": ["search of a film's placings with PET-MAD (140 atoms): 91 s on 16 vCPUs (AMD EPYC).", "r²SCAN+rVV10 relaxation of a slab, 5 runs (60 to 140 atoms): 39 to 681 s each on 16 vCPUs (AMD EPYC)."]}